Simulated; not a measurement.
{"series": "Scattering at one chosen face of each conductor, with one adsorbed Ru in the cell", "what_changes": "the conductor, and with it the face", "about": "These values are gathered from the members' own records, and the series may have further members that aren't given here. A pair of members is compared in the methods that have both. The methods disagree on it if two put it in opposite orders, each by more than any stated margin, and it's otherwise too close to tell if one is within that margin. Signs are counted likewise. A percentage is null where the mean size is within the margin. Agreement between methods doesn't show that they're right.", "quantities": [{"quantity": "the defect's cross-section, in Å²", "methods_and_checks": ["Plane-wave PAW DFT in the DFT code gave the probabilities with which the face reflects each Bloch state at the Fermi level of a half-infinite crystal into each other one. Boltzmann's equation then gave what that costs a current along the face, with the crystal's own band velocities and one mean free path for all states. Nothing is fitted. Structures were relaxed in r²SCAN (with rVV10 under a sheet), in cells about 1 nm wide, but for steps and ordered layers. A learned potential first relaxed any defects and roughness, and annealed or melted any cover that was laid at random, which may have ordered. All methods share those structures. Faces and their endings were chosen by their geometry, and not by their energies. drift_lost is 0 for a face that keeps every electron's velocity along it, and 1 for a diffuse one, and it passes 1 where electrons are turned back. One minus it is the specularity that gives a thick film the same resistivity under Fuchs' boundary condition on this crystal's own Fermi surface. That isn't the one that the free-electron formula would fit, nor the share that keeps its wavevector. The added resistivity times the thickness is for one such face on a film that is much thicker than the mean free path, and doesn't depend on that path. Both are means over the current's directions in the face, unless one is named. A point defect's cross-section is the rise in drift_lost over the flat bare face's, times the area for each defect. The atoms are frozen. Left out are roughness on scales beyond the cell, any conduction by surface states or by a covering layer itself, collisions while an electron lingers at the face, and a thin film's own quantised bands. This method missed its lab check. The main method differed from 14 measured rises in resistivity of thin single-crystal films, of 6 elemental metals, by a factor of 1.8 on average (all too low), with a guessed roughness or cover and the other face diffuse. In the one magnet it was over fourfold too low. It differed from 12 measured effects of covering or roughening a face by a factor of 2.0 on average, and on differences between one metal's covers did hardly better than predicting none. Nearly all of those measurements are from one laboratory. No compound has a firm check. Earlier calculations of scattering at faces missed too. For adsorbates in eight small cells, a cutoff of 570 eV, a thicker slab and a denser self-consistent mesh each moved drift_lost by at most 1.5%, four times the summed k-points by at most 3% (but one bare face's by 7%), and a deeper and finer relaxation by at most 6%. Cells 1.5 times as wide moved it by at most 3% for four rough faces and by +13% for an oxidised one, and raised four lone adsorbates' cross-sections by 0 to 23%. A smearing of 0.2 eV can itself change a face's reflections. Quantum wave packets, in tight-binding models fitted to DFT, were run on wide unrelaxed films 4 to 10 nm thick, with a lifetime of 15 fs. Their rise over the bulk's resistivity was the following multiple of this model's for the same finite film: 1.07 to 1.4 for rough Cu(111) and Cu(100), 1.4 to 1.6 for rough Rh(111), 1.6 to 2.4 for rough Mo(100), 0.8 to 0.9 for flat Cu(111), 1.2 to 1.3 for flat Rh(111), and 1.6 to 1.9 for flat Mo(100). On flat Cu(100) they gave a rise of 2 to 4%, where this model gives under 0.5%."], "members": [{"member": "Cu(111)"}, {"member": "Co(0001)"}, {"member": "CoAl(110)"}, {"member": "CoSi2(111), ending in Si that lies 0.77 Å above the next layer, of Co", "note": "It has one in each 147 Å².", "r²SCAN": 57.4, "PBEsol": 54.7, "LAK": 58.1}, {"member": "CuAl2(110), ending in Al that lies 1.35 Å above the next layer, of Al (cut 1)", "note": "It has one in each 163 Å². Its own record has a doubt.", "r²SCAN": 41.2, "PBEsol": 38.3, "LAK": 41.5}, {"member": "Ir(111)", "note": "It has one in each 102 Å².", "r²SCAN": 25.7, "PBEsol": 23.1, "LAK": 27.9, "PBEsol+SOC": 25.9}, {"member": "IrAl(110)"}, {"member": "Mo(110)", "note": "It has one in each 112 Å².", "r²SCAN": 33.6, "PBEsol": 32.7, "LAK": 33.9}, {"member": "NiAl(110)", "note": "It has one in each 93 Å². Its own record has a doubt.", "r²SCAN": 42.1, "PBEsol": 42.6, "LAK": 40.7}, {"member": "NiSi(010)", "note": "It has one in each 114 Å².", "r²SCAN": 38.4, "PBEsol": 36.9, "LAK": 37.6}, {"member": "NiSi2(111), ending in Si that lies 0.78 Å above the next layer, of Ni", "note": "It has one in each 151 Å².", "r²SCAN": 11.1, "LAK": 10.0}, {"member": "Rh(111)", "note": "It has one in each 100 Å².", "r²SCAN": 21.1, "PBEsol": 20.9, "LAK": 21.5}, {"member": "Ru(0001)", "note": "It has one in each 101 Å².", "r²SCAN": 48.1, "PBEsol": 48.1, "LAK": 48.7}, {"member": "RuAl(110)", "note": "It has one in each 101 Å².", "r²SCAN": 23.6, "PBEsol": 23.3, "LAK": 25.2}, {"member": "TiSi2(001)", "note": "It has one in each 157 Å². In this cell the flat bare face is reconstructed, with its outermost atoms 0.16 Å rms off the crystal's period. It may differ in another cell or when warm. Even the face's atoms over 4.8 Å from the defect moved by 0.15 Å rms, so its cross-section may include a change of the whole cell's reconstruction, and not be a lone defect's.", "r²SCAN": 80.5, "PBEsol": 81.9, "LAK": 81.4}, {"member": "W(110)", "note": "It has one in each 114 Å².", "r²SCAN": 28.9, "PBEsol": 27.6, "LAK": 28.5, "PBEsol+SOC": 32.1}]}, {"quantity": "the rise in resistivity times thickness for one defect on each nm², in µΩ cm nm", "methods_and_checks": ["Plane-wave PAW DFT in the DFT code gave the probabilities with which the face reflects each Bloch state at the Fermi level of a half-infinite crystal into each other one. Boltzmann's equation then gave what that costs a current along the face, with the crystal's own band velocities and one mean free path for all states. Nothing is fitted. Structures were relaxed in r²SCAN (with rVV10 under a sheet), in cells about 1 nm wide, but for steps and ordered layers. A learned potential first relaxed any defects and roughness, and annealed or melted any cover that was laid at random, which may have ordered. All methods share those structures. Faces and their endings were chosen by their geometry, and not by their energies. drift_lost is 0 for a face that keeps every electron's velocity along it, and 1 for a diffuse one, and it passes 1 where electrons are turned back. One minus it is the specularity that gives a thick film the same resistivity under Fuchs' boundary condition on this crystal's own Fermi surface. That isn't the one that the free-electron formula would fit, nor the share that keeps its wavevector. The added resistivity times the thickness is for one such face on a film that is much thicker than the mean free path, and doesn't depend on that path. Both are means over the current's directions in the face, unless one is named. A point defect's cross-section is the rise in drift_lost over the flat bare face's, times the area for each defect. The atoms are frozen. Left out are roughness on scales beyond the cell, any conduction by surface states or by a covering layer itself, collisions while an electron lingers at the face, and a thin film's own quantised bands. This method missed its lab check. The main method differed from 14 measured rises in resistivity of thin single-crystal films, of 6 elemental metals, by a factor of 1.8 on average (all too low), with a guessed roughness or cover and the other face diffuse. In the one magnet it was over fourfold too low. It differed from 12 measured effects of covering or roughening a face by a factor of 2.0 on average, and on differences between one metal's covers did hardly better than predicting none. Nearly all of those measurements are from one laboratory. No compound has a firm check. Earlier calculations of scattering at faces missed too. For adsorbates in eight small cells, a cutoff of 570 eV, a thicker slab and a denser self-consistent mesh each moved drift_lost by at most 1.5%, four times the summed k-points by at most 3% (but one bare face's by 7%), and a deeper and finer relaxation by at most 6%. Cells 1.5 times as wide moved it by at most 3% for four rough faces and by +13% for an oxidised one, and raised four lone adsorbates' cross-sections by 0 to 23%. A smearing of 0.2 eV can itself change a face's reflections. Quantum wave packets, in tight-binding models fitted to DFT, were run on wide unrelaxed films 4 to 10 nm thick, with a lifetime of 15 fs. Their rise over the bulk's resistivity was the following multiple of this model's for the same finite film: 1.07 to 1.4 for rough Cu(111) and Cu(100), 1.4 to 1.6 for rough Rh(111), 1.6 to 2.4 for rough Mo(100), 0.8 to 0.9 for flat Cu(111), 1.2 to 1.3 for flat Rh(111), and 1.6 to 1.9 for flat Mo(100). On flat Cu(100) they gave a rise of 2 to 4%, where this model gives under 0.5%."], "members": [{"member": "Cu(111)"}, {"member": "Co(0001)"}, {"member": "CoAl(110)"}, {"member": "CoSi2(111), ending in Si that lies 0.77 Å above the next layer, of Co", "note": "It has one in each 147 Å².", "r²SCAN": 10.84, "PBEsol": 10.17, "LAK": 11.08}, {"member": "CuAl2(110), ending in Al that lies 1.35 Å above the next layer, of Al (cut 1)", "note": "It has one in each 163 Å². Its own record has a doubt.", "r²SCAN": 5.39, "PBEsol": 4.78, "LAK": 5.58}, {"member": "Ir(111)", "note": "It has one in each 102 Å².", "r²SCAN": 1.51, "PBEsol": 1.36, "LAK": 1.65, "PBEsol+SOC": 1.61}, {"member": "IrAl(110)"}, {"member": "Mo(110)", "note": "It has one in each 112 Å².", "r²SCAN": 3.54, "PBEsol": 3.35, "LAK": 3.69}, {"member": "NiAl(110)", "note": "It has one in each 93 Å². Its own record has a doubt.", "r²SCAN": 5.83, "PBEsol": 5.86, "LAK": 5.67}, {"member": "NiSi(010)", "note": "It has one in each 114 Å².", "r²SCAN": 8.33, "PBEsol": 8.02, "LAK": 8.18}, {"member": "NiSi2(111), ending in Si that lies 0.78 Å above the next layer, of Ni", "note": "It has one in each 151 Å².", "r²SCAN": 3.37, "PBEsol": 3.0, "LAK": 3.14}, {"member": "Rh(111)", "note": "It has one in each 100 Å².", "r²SCAN": 1.09, "PBEsol": 1.09, "LAK": 1.11}, {"member": "Ru(0001)", "note": "It has one in each 101 Å².", "r²SCAN": 3.44, "PBEsol": 3.46, "LAK": 3.49}, {"member": "RuAl(110)", "note": "It has one in each 101 Å².", "r²SCAN": 2.57, "PBEsol": 2.53, "LAK": 2.76}, {"member": "TiSi2(001)", "note": "It has one in each 157 Å². In this cell the flat bare face is reconstructed, with its outermost atoms 0.16 Å rms off the crystal's period. It may differ in another cell or when warm. Even the face's atoms over 4.8 Å from the defect moved by 0.15 Å rms, so its cross-section may include a change of the whole cell's reconstruction, and not be a lone defect's.", "r²SCAN": 13.22, "PBEsol": 13.51, "LAK": 13.32}, {"member": "W(110)", "note": "It has one in each 114 Å².", "r²SCAN": 4.2, "PBEsol": 3.71, "LAK": 4.66, "PBEsol+SOC": 5.05}]}]}